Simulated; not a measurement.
{"material": "amorphous Si₈₇Zr₁₃ oxynitride with 57% N", "nominal_atomic_percent": {"N": 34.7, "O": 26.18, "Si": 34.03, "Zr": 5.09}, "how_its_cells_were_made": "The learned potential PET-MAD-S 1.6 cooled 6 melts of about 98 atoms (starting temperature 3800 to 4100 K) at 83 to 91 K/ps, with its pressure corrected to DFT's, to 45% of their starting temperature, and then to 300 K in a few ps. VASP, in r²SCAN+rVV10 without spin, then relaxed each glass's atoms and volume at 0 K. Springs kept the hot anions from pairing. So fast a quench leaves more disorder than a real glass has, and the composition may really crystallise or unmix.", "cell": "Number 4 of 6. One cell's values scatter about the glass's.", "atoms_in_the_cell": {"N": 34, "O": 25, "Si": 33, "Zr": 5}, "structure": {"method": "A learned potential's quench, last relaxed in r²SCAN+rVV10 by our DFT code.", "cubic_cell_side_angstrom": 10.54, "positions_angstrom": {"N": [[3.8, 1.9, 9.45], [0.71, 5.65, 6.97], [3.59, 8.46, 2.73], [8.46, 6.69, 0.05], [3.95, 7.4, 10.0], [1.35, 6.35, 9.58], [2.53, 6.05, 1.77], [1.86, 3.37, 0.43], [7.92, 2.56, 7.68], [2.26, 9.94, 5.99], [3.34, 1.46, 4.4], [0.32, 2.81, 6.36], [4.53, 9.99, 0.37], [0.34, 0.35, 0.64], [6.25, 8.82, 8.87], [8.95, 9.21, 2.02], [6.4, 8.36, 2.48], [2.6, 6.71, 4.84], [8.39, 2.5, 0.08], [2.05, 3.76, 8.37], [9.78, 10.24, 6.14], [0.29, 5.32, 4.53], [4.9, 6.58, 3.88], [8.39, 7.77, 7.45], [5.97, 0.9, 9.1], [4.55, 1.25, 6.46], [10.06, 7.06, 2.48], [3.79, 9.9, 8.28], [0.26, 8.01, 5.77], [8.5, 5.05, 8.66], [6.16, 6.17, 8.86], [8.76, 4.35, 5.9], [2.0, 8.74, 0.66], [0.33, 9.66, 3.63]], "O": [[5.59, 3.05, 4.43], [6.68, 4.55, 0.37], [8.45, 5.1, 3.21], [4.04, 4.64, 9.93], [4.84, 9.5, 4.75], [8.52, 8.31, 4.66], [9.26, 1.32, 2.4], [10.34, 2.25, 9.03], [3.45, 5.98, 7.81], [2.75, 3.44, 2.83], [3.05, 0.62, 1.93], [1.08, 9.42, 8.68], [0.24, 4.38, 2.03], [8.07, 2.12, 4.59], [8.52, 0.28, 8.8], [3.68, 3.98, 5.84], [6.4, 4.66, 6.48], [1.81, 1.15, 7.88], [7.3, 10.17, 0.42], [0.94, 1.61, 2.79], [6.9, 0.38, 2.91], [7.34, 3.03, 2.45], [5.66, 7.36, 6.57], [10.1, 8.37, 10.32], [5.63, 2.15, 0.95]], "Si": [[7.8, 4.25, 7.3], [10.43, 4.42, 5.93], [7.09, 10.21, 9.37], [6.99, 3.05, 0.84], [9.6, 8.44, 3.43], [4.93, 1.1, 10.48], [10.0, 5.46, 3.07], [7.24, 9.62, 1.95], [10.52, 0.2, 2.35], [3.25, 6.84, 3.24], [0.79, 9.5, 10.3], [7.83, 1.63, 3.08], [4.56, 0.96, 8.12], [0.72, 9.63, 5.33], [9.18, 8.56, 6.16], [4.59, 8.95, 9.52], [2.4, 7.08, 0.25], [4.3, 2.59, 5.32], [1.95, 4.41, 1.77], [6.67, 7.54, 7.82], [1.04, 2.53, 7.86], [3.02, 3.35, 9.73], [7.4, 5.58, 9.88], [8.63, 1.93, 9.07], [4.51, 6.01, 9.18], [1.89, 5.44, 8.22], [9.25, 7.73, 1.08], [3.79, 0.07, 5.34], [2.21, 10.13, 7.73], [2.56, 1.8, 2.97], [3.29, 9.59, 1.5], [5.16, 8.33, 3.53], [1.07, 6.55, 5.46]], "Zr": [[9.77, 6.74, 8.83], [10.52, 2.42, 0.73], [9.11, 1.66, 6.23], [4.45, 5.91, 5.77], [7.2, 4.23, 4.49]]}}, "density": {"method": "The volume that VASP's r²SCAN+rVV10 gave after the learned potential's quench.", "known_error": "It was 4% from the measured density (root mean square) in 45 oxide glasses and dense films.", "g_per_cm3": 3.2}, "thermal_conductivity": {"method": "Calculated by the harmonic theory of Allen and Feldman, in r²SCAN+rVV10 without spin, by our plane-wave PAW DFT code. That relaxed the cell's atoms again at its volume, to 0.003 eV/Å, and found its force constants by perturbation theory, at 500 eV and Γ. They were interpolated to 4×4×4 wavevectors, with the long-ranged forces of the Born charges. A mode's diffusivity sums its couplings to the others by the heat flux, and we gave that sum's delta function a Gaussian's standard deviation of 1.7 meV, which is four spacings of the lower half of the modes. The modes have Bose–Einstein statistics, and the structure is frozen at every temperature. Anharmonicity, the long free paths of sound waves, any electrons' heat and a film's interfaces are left out.", "known_error": "It usually reads low, and it failed its check on films. For about 55 bulk oxide glasses at room temperature, it gave a median 0.8 of the measured value, and 0.65 to 1.1 for eight in ten. About a quarter of those were measured as diffusivities, which we multiplied by our own heat capacities. For 19 oxide and nitride films the median was 0.8 too, but that range was 0.5 to 1.6, and it predicted the changes between one laboratory's films no better than assuming none. In–Zn and In–Ga–Zn oxides read 0.45 to 0.75, and no oxide of Hf or Zr could be checked. Other temperatures are nearly unchecked, and the cold values can be much lower still, as Si₃N₄'s was at 100 K.", "at_300_k_w_per_m_k": 1.04, "along_x_y_and_z_at_300_k_w_per_m_k": [0.985, 1.1, 1.05], "by_temperature_w_per_m_k": {"100 K": 0.42, "150 K": 0.642, "200 K": 0.813, "250 K": 0.943, "300 K": 1.04, "400 K": 1.18, "500 K": 1.26, "600 K": 1.31}}, "dielectric_response": {"method": "Perturbation theory in r²SCAN+rVV10 by our DFT code, on a shifted 2×2×2 mesh, with the ions' part from the harmonic modes at Γ. One soft mode can dominate that part in a cell.", "known_error": "These weren't themselves checked against measurements. In 356 oxide cells both constants were a median 2% above those of a method in VASP, whose static constant erred by about 25% against measured oxides. That one was 1.6 to 1.8 times too high for five of nine films with much La or Zr, and only 0.4 to 0.6 of the four highest measured constants, those of Nb₂O₅, SrTa₂O₆, LaLuO₃ and a bismuth borate.", "electronic_dielectric_constant": 3.69, "static_dielectric_constant": 8.67, "mean_born_charges_e": {"N": -2.4, "O": -2.02, "Si": 3.33, "Zr": 4.39}}, "run_times": ["r²SCAN+rVV10 relaxation, perturbation theory with a field and Allen–Feldman sums in our DFT code (97 atoms): 375 s on 16 vCPUs (AMD EPYC)."]}